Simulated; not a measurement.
{"formula": "Li2PbCdBr6", "space_group": "R3", "property": "refractive index and optical absorption", "method": {"name": "r²SCAN with spin–orbit coupling, by independent particles, with the shift that would give HSE06's gap without the coupling, and without excitons, local fields or phonons", "program": "dft", "known_error": "In our tests it missed 15 measured gaps of compounds of Tl, Pb or Bi by 0.4 eV on average, mostly too low, and eight refractive indices were 4% too high."}, "notes": ["Each transition is smeared by 0.1 eV, which limits how well an onset is placed.", "In our tests on five halides of Tl or Pb, HSE06's gap with the coupling was 0.4 to 1.0 eV narrower than the measured one.", "The remaining notes are on the crystal's structure and ground state.", "Without spin–orbit coupling, the gap in r²SCAN+rVV10 of a halide of Tl or Pb is typically about 10% too narrow.", "With spin–orbit coupling a gap in r²SCAN+rVV10 is usually too narrow, so it needn't be nearer the real one than the gap without."], "values": {"refractive_index_at_long_wavelengths": 2.06, "electronic_permittivity": 4.26, "refractive_index_at_589_nm": 2.16, "refractive_index_at_589_nm_by_polarisation": {"across c": 2.17, "along c": 2.13}, "birefringence_at_long_wavelengths": 0.035, "birefringence_at_589_nm": 0.041, "abbe_number": 15, "onset_of_direct_absorption_at_1_per_μm_eV": 3.62, "onset_above_band_gap_eV": 0.04, "onset_of_direct_absorption_at_10_per_μm_eV": 3.73, "direct_absorption_at_589_nm_per_μm": 0, "efficiency_of_an_ideal_solar_cell_0.5_μm_thick_by_direct_absorption_percent": 0.8}, "structure": {"cell": {"a": 7.019, "c": 19.165}, "sites": [["Li", "3a", 0, 0, 0], ["Li", "3a", 0, 0, 0.4967], ["Pb", "3a", 0, 0, 0.1957], ["Cd", "3a", 0, 0, 0.6908], ["Br", "9b", 0.0011, 0.3492, 0.7555], ["Br", "9b", 0.0097, 0.6204, 0.2602]], "relaxed_in": "r²SCAN+rVV10", "starting_structure": "a calculated one from the Alexandria database"}, "ground_state": {"method": "r²SCAN+rVV10", "program": "dft", "energy_above_hull_meV_per_atom": 37, "magnetic_order": "none"}, "notes_on_the_results": {"notes": ["Every transition is moved up by 0.48 eV, which without the coupling would make the least direct gap 4.12 eV, as in HSE06. The coupling narrows r²SCAN's least direct gap by 0.50 eV, to 3.14 eV, which the shift makes 3.62 eV. It narrows r²SCAN's band gap by 0.36 eV, and the same change turns the 3.95 eV in HSE06 into 3.59 eV.", "Up to 11 eV, the mean ε₂, smoothed by 0.1 eV, has peaks of 3.5 at 3.9 eV, 4.5 at 4.8 eV, 4.5 at 6.1 eV and 4.9 at 10.2 eV.", "Without the coupling, by the same functional and shift, absorption would reach 1 per μm at 4.12 eV, which is 0.17 eV above its band gap of 3.95 eV; the index at 589 nm would be 2.11; the Abbe number would be 18.7; a film's efficiency would be 0.0%."]}, "run_times": {"this_property": ["r²SCAN single point, 2 runs (10 atoms): 7 s (50 k-points) and 12 s (162 k-points) on 4 vCPUs (Intel Xeon).", "r²SCAN single point with band energies, 3 runs (10 atoms, 50 k-points): from 10 s (bands at 15 k-points) to 20 s (bands at 33 k-points) on 4 vCPUs (Intel Xeon), summing to 48 s.", "HSE06 single point with band energies (10 atoms, 25 k-points, bands at 5 k-points): 27 s on 16 vCPUs (Intel Xeon).", "r²SCAN+SOC single point with band energies (10 atoms, 50 k-points, with a search for the band edges over many further k-points): 19 s on 16 vCPUs (Intel Xeon).", "r²SCAN+SOC single point with independent-particle optics (10 atoms, 98 k-points, 2,646-point k-mesh for the optics, 182 bands): 9.9 min on 16 vCPUs (Intel Xeon).", "r²SCAN single point with independent-particle optics (10 atoms, 98 k-points, 2,646-point k-mesh for the optics, 91 bands): 1.7 min on 16 vCPUs (Intel Xeon).", "r²SCAN single point with independent-particle optics (10 atoms, 4×4×4 k-mesh, 91 bands, k·p interpolation between the k-points): 58 s on 4 vCPUs (Intel Xeon).", "Together these used 3.4 vCPU-hours."]}}